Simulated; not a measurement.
{"property": "capture of carriers at a defect's level", "host": "β-Si₃N₄", "formula": "Si3N4", "space_group": "P6_3/m", "defect": "P on a site of Si next to a vacancy of N", "symbol": "P_Si–v_N", "level": "(+1/0)", "lies_on": "site 2 of N's 2 kinds (3 Si at a mean 1.74 Å in the crystal)", "series": ["Capture at the levels of P_Si–v_N in β-Si₃N₄", "Capture at the (+1/0) level of P_Si in β-Si₃N₄, alone and with a neighbouring defect", "Capture at the (+1/0) level of v_N in β-Si₃N₄, alone and with a neighbouring defect"], "method": "Every value is calculated by DFT, and not measured, in our plane-wave PAW DFT code. Each is under its method's name: the screened hybrid HSE06; DD-r²SCAN, which is r²SCAN with a share of 1/ε∞ = 0.248 of unscreened exact exchange; the middle-range hybrid HISS; or plain r²SCAN, whose gap is too narrow. The cell has 168 sites, on r²SCAN's lattice, with one mean-value k-point and smooth cutoffs centred on 480 eV (HSE06 and HISS) and 510 eV (DD-r²SCAN and r²SCAN). Each charge's start came from a search of many sites, shapes and spins in r²SCAN and HSE06, on an earlier build. HSE06 relaxed those starts. To find two states that a downhill path joins, one charge's structure is then given the other charge and relaxed. Each method relaxed both states at those spins, and followed each along the line through the minima, with closed shells kept unpolarised. Lower electronic states were searched for at both minima's structures, and not at the other points. The points take a looser SCF tolerance than the default, which moved a test's energy by under 0.2 meV. Where the carrier leaves its orbital on the defect, the difference of the two curves is extended as a straight line. Levels have Kumagai and Oba's correction (Phys. Rev. B 89, 195205), and count from that method's own band edges. The ions beyond the cell are added, as a second vibration that a point charge displaces, to the relaxation energies, Huang–Rhys factors, light, barriers and cross-sections. Cross-sections follow Alkauskas, Yan and Van de Walle (Phys. Rev. B 90, 075202), on each method's anharmonic curves. All take HSE06's electron–phonon coupling with the bands within 26 meV of the edge, uncorrected for the cell's charge, and a point charge's Sommerfeld factor at HSE06's harmonic mean mass. That analysis is by our own code. There is no spin–orbit coupling, dispersion term, vibrational entropy or narrowing of the gap by vibrations.", "lab_check": {"result": "This kind missed most of the marks that were set before it was compared with measurements. Only its levels passed. The figures are HSE06's, mostly for Si, Ge and GaN, and no gate oxide or silicon nitride was checked.", "levels": "Passed in HSE06 and DD-r²SCAN, and missed in the other two. 55 of 57 were found, and missed by 0.13 eV on average (10% of the gap), and by up to 0.67. DD-r²SCAN's missed by 0.13, HISS's by 0.18 and r²SCAN's by 0.28. Differences within a host missed by 0.14 eV, which is 90% of their mean size, though those over 0.2 eV had the right sign in 93% of pairs. The only three in oxides (Ga₂O₃ and ZnO) were all about 0.4 eV too shallow (34 to 71% of their depth). HSE06's gaps of GaN and AlN are 8% too narrow, and the other hybrids' 5 to 16% too wide. Oxides' gaps may be further off.", "relaxation_energies": "Missed. 20 were too large by 0.17 eV on average (53% of the measured mean), as an offset and not a factor, and the other hybrids' were larger still. In GaN about 0.07 eV of that comes from how the measured ones are defined. Changes within a host were good to 28%, and those over 0.1 eV had the right sign in 96% of pairs. Ten phonon energies were 37% too low, largely as they leave out the ions beyond the cell.", "light": "Missed. All 16 energies were too low, by 0.45 eV on average (17%; DD-r²SCAN's missed by 12% and HISS's by 11%) and by up to 1.3 in ZnO, though changes over 0.2 eV within a host all had the right sign. Ten widths in GaN were within 11% on average, but their order was unreliable.", "cross_sections": "Missed badly. 30 of 44 got a value. The 16 that release under three times their relaxation energy were off by a median factor of 10, and by up to 10⁵. The other 14 were off by a median factor of about 6,000, and by up to 10¹⁰ or more, nearly all too low, as were all 7 at attractive centres.", "barriers": "Missed. The cross-sections' own had a value for only 11, which missed by 0.02 eV on average, or as much as their size. Of the 16 classical barriers on the curves, 8 were under 0.1 eV, and the rest were 0.12 to 2.3 eV. So a high barrier or a small cross-section here doesn't show that the real capture is slow."}, "known_error": "A random sample, of 69 levels of 25 defects, was repeated in HSE06 in a cell about twice as large, at one k-point. In gaps over 2 eV the levels moved by 0.3% of the gap on average, the relaxation energies by 1.5% of their mean and the barriers by 5% of theirs. In narrower gaps those were 1.3%, 7% and 27%, the last mostly in a few cases. Cross-sections typically moved under twofold, but at worst by over 10⁵ (in Ge). By the later, fuller set of those repeats, about one in nine distances between the minima, and one in seven Huang–Rhys factors, moved by 10% or more. Searching 26 crossings in all coordinates changed their barriers by about 20% of their mean, and lowered 5 by over 0.1 eV. In a small cell, VASP's HSE06 repeated 172 sums of the two relaxation energies to 0.3% of their mean in the wider gaps, and to 0.5% in the narrower. In one more it ended in another electronic state, and was 55% higher. A barrier that rests on an extended curve is rough. Searching 61 defects again, with three times the random moves, found a lower state at 7 of their 183 stable charges (4%).", "definitions": "Q is the mass-weighted distance along the straight line from the higher charge's minimum (x = 0) to the lower's (x = 1). A charge's relaxation energy is its energy at the other's structure above its own minimum. Its phonon energy is from the cell's curvature along Q about that minimum, and its Huang–Rhys factor counts the phonons in its relaxation. A barrier on the curves is the least classical energy at which the two states meet, with the carrier at its band's edge. Tunnelling or a crossing off the line can make a real activation energy far lower, and a repulsive centre's field adds to it. Marcus's is (released − λ)²/4λ, for the mean relaxation energy λ, where the two are within twofold. A capture is inverted if it releases more than the final charge's relaxation energy. Light's energies are vertical ones, between the level and that band's edge. They're given where they lie in the gap and both charges keep the carrier on the defect, and don't show that it glows. A width is at half height, for a Gaussian. It takes one vibration along the line for all those in the cell, and so is narrower than they would give wherever soft and stiff ones both take part. A cross-section is for direct capture by many phonons alone, into one final structure, and is the coefficient over √(3kT/m), with the density-of-states mass. It leaves out capture through excited or hydrogen-like states, other vibrations, Auger capture and light, so a real one can be far larger. The carrier is taken to be in its band, though many oxides trap holes by themselves. A host's atom between the sites, with an empty site beside it, has sometimes just swung aside by about 1 Å, with its bonds whole. A small v is a vacancy.", "notes_with_values_in_HSE06_unless_they_name_another_method": ["Some of these results are doubtful; see the notes after them."], "band_gap_eV": {"HSE06": 5.77, "DD-r²SCAN": 6.95, "HISS": 6.62, "r²SCAN": 4.99}, "level_above_valence_band_eV": {"HSE06": 1.48, "DD-r²SCAN": 2.14, "HISS": 1.99, "r²SCAN": 1.01}, "distance_between_the_minima_u½Å": {"HSE06": 1.67, "DD-r²SCAN": 1.77, "HISS": 1.8, "r²SCAN": 1.64}, "longest_move_of_an_atom_Å": {"HSE06": 0.18, "DD-r²SCAN": 0.19, "HISS": 0.2, "r²SCAN": 0.17}, "part_of_each_relaxation_energy_from_ions_beyond_the_cell_eV": 0.21, "states": [{"charge": 1, "net_spin_μB": 1, "structure_in_HSE06": "One P lies on a 4-fold site of Si, with 3 N at 1.67 to 1.68 Å. A 3-fold site of N is empty, 1.79 Å from the P.", "relaxation_energy_eV": {"HSE06": 0.85, "DD-r²SCAN": 0.93, "HISS": 0.95, "r²SCAN": 0.81}, "phonon_energy_meV": {"HSE06": 43, "DD-r²SCAN": 43, "HISS": 43, "r²SCAN": 43}, "Huang_Rhys_factor": {"HSE06": 17.0, "DD-r²SCAN": 19.0, "HISS": 19.0, "r²SCAN": 16.0}}, {"charge": 0, "net_spin_μB": 0, "structure_in_HSE06": "One P lies on a 4-fold site of Si, with 3 N at 1.70 to 1.72 Å. A 3-fold site of N is empty, 1.78 Å from the P. Of the host's other atoms, these have drawn together: Si–Si from 3.05 to 2.53 Å.", "relaxation_energy_eV": {"HSE06": 0.98, "DD-r²SCAN": 1.07, "HISS": 1.1, "r²SCAN": 0.95}, "phonon_energy_meV": {"HSE06": 52, "DD-r²SCAN": 52, "HISS": 52, "r²SCAN": 52}, "Huang_Rhys_factor": {"HSE06": 17.0, "DD-r²SCAN": 18.0, "HISS": 19.0, "r²SCAN": 16.0}}], "electron_capture": {"reaction": "P_Si–v_N(+1) + e⁻ → P_Si–v_N(0)", "centre": "attractive", "energy_released_eV": {"HSE06": 4.29, "DD-r²SCAN": 4.81, "HISS": 4.64, "r²SCAN": 3.98}, "barrier_on_the_curves_eV": {"HSE06": "over 2.5", "DD-r²SCAN": "over 2.5", "HISS": "over 2.5", "r²SCAN": "over 2.5"}, "Marcus's_barrier_eV": {"HSE06": "over 2.5", "DD-r²SCAN": "over 2.5", "HISS": "over 2.5", "r²SCAN": "over 2.5"}, "emitted_light_eV": {"HSE06": 3.31, "DD-r²SCAN": 3.75, "HISS": 3.53, "r²SCAN": 3.04}, "its_width_at_0_K_eV": {"HSE06": 0.59, "DD-r²SCAN": 0.61, "HISS": 0.62, "r²SCAN": 0.59}, "absorbed_light_that_frees_the_carrier_eV": {"HSE06": 5.15, "DD-r²SCAN": 5.75, "HISS": 5.59, "r²SCAN": 4.79}, "doubts_on_the_cross_section": "In HSE06 the capture releases over three times its relaxation energy, where one vibration gives far too little, and other routes usually take over. An attractive centre often captures much faster through its hydrogen-like states.", "direct_multiphonon_cross_section_at_300_K_cm²": {"HSE06": "under 1e-24", "DD-r²SCAN": "under 1e-24", "HISS": "under 1e-24", "r²SCAN": "under 1e-24"}, "in_HSE06": {"coupling_eV_per_u½Å": 0.064, "coupling_taken_at": "P_Si–v_N(0)", "Sommerfeld_factor_at_300_K": 14.0}}, "hole_capture": {"reaction": "P_Si–v_N(0) + h⁺ → P_Si–v_N(+1)", "centre": "neutral", "energy_released_eV": {"HSE06": 1.48, "DD-r²SCAN": 2.14, "HISS": 1.99, "r²SCAN": 1.01}, "barrier_rests_on_an_extended_curve_in": "r²SCAN", "barrier_on_the_curves_eV": {"r²SCAN": 0.02}, "Marcus's_barrier_eV": {"HSE06": 0.08, "DD-r²SCAN": 0.32, "HISS": 0.22, "r²SCAN": 0.0}, "emitted_light_eV": {"HSE06": 0.62, "DD-r²SCAN": 1.21, "HISS": 1.03, "r²SCAN": 0.2}, "its_width_at_0_K_eV": {"DD-r²SCAN": 0.56, "HISS": 0.56}, "absorbed_light_that_frees_the_carrier_eV": {"HSE06": 2.46, "DD-r²SCAN": 3.2, "HISS": 3.09, "r²SCAN": 1.95}, "direct_multiphonon_cross_section_at_300_K_cm²": {"HSE06": 1.2e-15, "DD-r²SCAN": 5.6e-18, "HISS": 4.1e-17, "r²SCAN": 1.1e-14}, "its_range_among_the_hybrids_in_decades": 2.3, "in_HSE06": {"coupling_eV_per_u½Å": 0.047, "coupling_taken_at": "P_Si–v_N(+1)", "Sommerfeld_factor_at_300_K": 1.0, "coefficient_at_300_K_cm³_per_s": 1.4e-08, "cross_section_cm²": {"150 K": 1.3e-15, "450 K": 1.3e-15}, "its_activation_energy_near_300_K_eV": 0.0}}, "agreement_between_methods": {"the_level_lies": {"in the gap's lower half": "HSE06, DD-r²SCAN, HISS and r²SCAN"}, "the_lower_barrier_on_the_curves_is": {"the hole's": "HSE06, DD-r²SCAN, HISS and r²SCAN"}, "the_electron's_capture_is": {"inverted": "HSE06, DD-r²SCAN, HISS and r²SCAN"}, "the_hole's_capture_is": {"inverted": "HSE06, DD-r²SCAN, HISS and r²SCAN"}, "range_of_λ_among_the_hybrids_as_percent_of_its_mean": 11}, "atoms_in_HSE06": {"orbital_that_takes_the_carrier": "By Löwdin's projections at x = 0.5 and one k-point, which can make like atoms differ, it has 33% on P1 (mostly p), 15% on Si1 (mostly p), 12% on Si2 (mostly p), 8% on N1 (mostly p) and 6% on N8 (mostly p), and 2% on the half of the atoms that is furthest from the defect.", "bonds_and_near_distances_that_change_most_Å_from_+1_to_0": ["Si2–Si1 2.855 → 2.533", "Si2–P1 3.105 → 3.031", "N4–Si2 1.746 → 1.809", "Si1–N5 1.750 → 1.797", "Si1–N7 1.739 → 1.786", "N6–Si2 1.722 → 1.762", "Si1–P1 2.963 → 2.925", "N3–P1 1.680 → 1.715", "N1–P1 1.673 → 1.707"], "shortest_distances_between_a_vacancy's_neighbours_Å": ["Si–Si 2.85 → 2.53 (3.05 in the perfect crystal)", "Si–P 2.96 → 2.92 (2.91 in the perfect crystal)", "Si–P 3.10 → 3.03 (3.05 in the perfect crystal)"], "columns": "atom | place at x = 0, in Å from the defect's middle | move to x = 1, in Å | moments at x = 0 and 1, in μB | Bader charges likewise", "nearest_atoms": ["P1 | -0.41 -0.26 -0.75 | 0.01 -0.01 0.01 | 0.26 0.00 | 2.43 2.17", "N1 | -0.62 -1.92 -0.77 | -0.02 -0.04 -0.06 | 0.07 0.00 | -2.28 -2.31", "Si1 | -0.28 -0.18 2.21 | 0.12 0.08 -0.04 | 0.18 0.00 | 2.47 2.31", "N2 | 0.35 0.22 -2.16 | -0.02 -0.01 -0.04 | 0.04 0.00 | -2.30 -2.31", "N3 | -1.94 0.43 -0.74 | -0.03 -0.02 -0.03 | 0.04 0.00 | -2.29 -2.31", "Si2 | 1.78 1.26 0.85 | -0.12 -0.08 0.10 | 0.14 0.00 | 2.61 2.40", "N4 | 1.66 2.17 -0.63 | -0.06 -0.04 0.05 | 0.00 0.00 | -2.37 -2.35", "N5 | -1.89 0.51 2.17 | 0.04 0.02 -0.02 | 0.01 0.00 | -2.37 -2.37", "N6 | 3.15 0.23 0.76 | -0.02 0.00 0.01 | 0.02 0.00 | -2.38 -2.38", "N7 | -0.56 -1.90 2.14 | 0.04 0.05 -0.02 | 0.01 0.00 | -2.37 -2.36", "N8 | 1.78 2.25 2.25 | 0.05 0.03 0.04 | 0.06 0.00 | -2.38 -2.40"]}, "curves_in_HSE06": {"columns": "x | Q in u½Å | the cell's energy in eV above its own minimum, of P_Si–v_N(+1) | of P_Si–v_N(0). Brackets mark a point that the curve leaves out, as one charge's electrons are changing their state there or before it, and a dash one that wasn't obtained.", "points": ["-2.16 | -3.61 | 2.571 | 6.038", "-1.55 | -2.59 | 1.385 | 4.216", "-1.00 | -1.67 | 0.590 | 2.754", "-0.47 | -0.79 | 0.135 | 1.589", "0.00 | 0.00 | 0.000 | 0.778", "0.25 | 0.42 | 0.039 | 0.452", "0.50 | 0.83 | 0.158 | 0.208", "0.75 | 1.25 | 0.360 | 0.054", "1.00 | 1.67 | 0.649 | 0.000", "1.41 | 2.35 | 1.313 | 0.158", "1.78 | 2.98 | (2.140) | 0.626", "2.14 | 3.58 | (3.071) | 1.431", "2.49 | 4.16 | – | 2.639"]}, "host_crystal": {"primitive_cell_Å": ["0.0000 0.0000 -2.9061", "3.8027 -6.5865 0.0000", "-7.6055 0.0000 0.0000"], "supercell_matrix": [[0, 2, 1], [0, 1, -1], [-4, -1, 0]], "nearest_image_Å": 13.2, "means_over_directions_in_r²SCAN": {"optical_permittivity": 4.02, "static_permittivity": 7.75, "mean_longitudinal_optical_phonon_meV": 130}, "masses_of_one_band_and_valley_in_HSE06": {"electron": {"density_of_states": 0.71, "harmonic_mean": 0.47}, "hole": {"density_of_states": 1.0, "harmonic_mean": 0.96}}}, "notes_on_the_results": {"notes_with_values_in_HSE06_unless_they_name_another_method": ["P_Si–v_N(+1) is never the lowest charge (a negative U), by at least 0.26 eV: +2 and 0 are equal at 1.74 eV from the valence band's edge."]}, "run_times": ["HSE06 relaxation and search for lower electronic states in our DFT code, 3 runs (167 atoms): 16 to 24 s each on one H100.", "HSE06 in our DFT code: both charges' relaxations, the points of both curves, and the searches for lower electronic states (167 atoms): 116 s on one H100.", "HSE06 relaxation of the perfect supercell, and band edges in the primitive cell, in our DFT code (168 atoms): 27 s on one H200.", "HSE06 electron–phonon couplings with the band edges in our DFT code (167 atoms): 100 s on one H100.", "DD-r²SCAN in our DFT code: both charges' relaxations, the points of both curves, and the searches for lower electronic states (167 atoms): 159 s on one H100.", "DD-r²SCAN relaxation of the perfect supercell, and band edges in the primitive cell, in our DFT code (168 atoms): 17 s on one H200.", "HISS in our DFT code: both charges' relaxations, the points of both curves, and the searches for lower electronic states (167 atoms): 183 s on one H100.", "HISS relaxation of the perfect supercell, and band edges in the primitive cell, in our DFT code (168 atoms): 37 s on one H200.", "r²SCAN in our DFT code: both charges' relaxations, the points of both curves, and the searches for lower electronic states (167 atoms): 538 s on 32 vCPUs (AMD EPYC 9755).", "r²SCAN relaxation of the perfect supercell, and band edges in the primitive cell, in our DFT code (168 atoms): 12 s on 32 vCPUs (AMD EPYC)."]}